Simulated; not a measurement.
{"formula": "ScZrRhZn", "space_group": "P4mm", "property": "relaxed structure and formation energy", "method": {"name": "r²SCAN", "program": "dft", "known_error": "On alloys and other crystals with few anions or none in our tests, it missed measured formation enthalpies by 0.05 eV per atom and volumes by 1.5% on average. Its competing phases and elements may have used any of our builds. Put on one zero, their energies agreed within 0.13 meV per atom in nine of ten, but about one magnetic run in fifty ended in another state."}, "notes": ["A learned potential took the relaxation's first steps, and DFT finished it. No distortion of lower symmetry was looked for, except any that an order of spins or orbitals brings, so the crystal may be unstable against one.", "The hull is built from a list of measured and predicted phases of these elements, in the same method. Most of those were relaxed by a learned potential and then loosely by DFT, which in a few left the potential's cell as it was.", "In our tests the cohesive energies of 22 transition metals missed by 0.4 eV per atom on average, and a compound carries its elements' errors in proportion.", "The states at the Fermi level are averaged over about 0.1 eV.", "Our list of phases has no other structure of this formula, so none was compared."], "structure": {"cell": {"a": 3.259, "c": 6.684}, "sites": [["Sc", "1a", 0, 0, 0], ["Zr", "1a", 0, 0, 0.487], ["Rh", "1b", 0.5, 0.5, 0.2423], ["Zn", "1b", 0.5, 0.5, 0.7458]], "relaxed_in": "r²SCAN", "before_relaxation": {"source": "a calculated one from the Alexandria database", "space_group": "P4mm", "cell": {"a": 3.307, "c": 6.608}, "sites": [["Sc", "1a", 0, 0, 0], ["Zr", "1a", 0, 0, 0.4856], ["Rh", "1b", 0.5, 0.5, 0.2428], ["Zn", "1b", 0.5, 0.5, 0.746]]}}, "values": {"formation_energy_eV_per_atom": -0.638, "energy_above_hull_meV_per_atom": 60, "cohesive_energy_eV_per_atom": 4.8, "band_gap_eV": 0.0, "states_at_fermi_level_per_eV_per_atom": 0.64, "unenhanced_sommerfeld_coefficient_mJ_per_K2_per_mol_of_atoms": 1.5, "density_g_per_cm3": 7.12, "volume_Å3_per_atom": 17.75, "magnetic_order": "none", "dimensions_of_bonding": 3, "is_polar": true, "nearest_neighbours_Å": {"Sc–Rh": 2.82, "Zr–Rh": 2.83, "Sc–Zn": 2.86}, "neighbours": {"Sc": "4 Rh at 2.82 Å, 4 Zn at 2.86 Å, 2 Zr at 3.26 and 3.43 Å and 4 Sc at 3.26 Å", "Zr": "4 Rh at 2.83 Å, 4 Zn at 2.88 Å, 2 Sc at 3.26 and 3.43 Å and 4 Zr at 3.26 Å", "Rh": "4 Sc at 2.82 Å, 4 Zr at 2.83 Å, 4 Rh at 3.26 Å and 2 Zn at 3.32 and 3.37 Å", "Zn": "4 Sc at 2.86 Å, 4 Zr at 2.88 Å, 4 Zn at 3.26 Å and 2 Rh at 3.32 and 3.37 Å"}, "lowest_mixture_of_other_formulas": [{"formula": "ScRh", "space_group": "Pm-3m", "share_of_atoms": 0.5, "formation_energy_eV_per_atom": -1.075, "structure_is_from": "the Materials Project"}, {"formula": "ZrZn", "space_group": "Pm-3m", "share_of_atoms": 0.5, "formation_energy_eV_per_atom": -0.322, "structure_is_from": "the Materials Project"}], "energy_above_that_mixture_meV_per_atom": 60}, "notes_on_the_results": {"notes": ["The formation energy is relative to hcp Sc (ferromagnetic in r²SCAN, unlike the real metal; the moments lower that metal by about 40 meV per Sc atom), ω-Zr (lower in r²SCAN than its usual form), fcc Rh and hcp Zn.", "No lower state came from starting with parallel or opposed spins."]}, "run_times": {"relaxation_and_ground_state": ["The learned potential PET-MAD, first guess at the structure, which DFT may not use (4 atoms): 12 s on 4 vCPUs (AMD EPYC).", "r²SCAN single point, 11 runs: from 6 s (4 atoms, 432 k-points, light settings) to 22 s (8 atoms, 216 k-points, spin-polarised, light settings) on 4 vCPUs (AMD EPYC), summing to 2.2 min.", "r²SCAN relaxation (4 atoms, 512 k-points, 6 steps): 15 s on 4 vCPUs (AMD EPYC).", "r²SCAN relaxation (4 atoms, 2,800 k-points, 5 steps): 14 s on 16 vCPUs (AMD EPYC).", "r²SCAN single point with band energies (4 atoms, 576 k-points, bands at 269 k-points): 15 s on 4 vCPUs (AMD EPYC).", "Together these used 15 vCPU-minutes."]}}